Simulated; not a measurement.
{"series": "Core levels after adsorption of the hydrides of group 15 on amorphous HfO₂ with 6.7 F per nm²", "what_changes": "the element", "about": "These values are gathered from the members' own records, and the series may have further members that aren't given here. A pair of members is compared in the methods that have both. The methods disagree on it if two put it in opposite orders, each by more than any stated margin, and it's otherwise too close to tell if one is within that margin. Signs are counted likewise. A percentage is null where the mean size is within the margin. Agreement between methods doesn't show that they're right.", "quantities": [{"quantity": "shift of the named atom's line from the free molecule's, in eV", "methods_and_checks": ["Plane-wave PAW DFT in VASP 6.6.1, as the difference of total energies with and without a core hole, corrected on a surface for the hole's periodic images. Each functional takes the same structure, which r²SCAN+rVV10 in our DFT code relaxed, mostly from a learned potential's proposal. Each element's binding energies are tied to one measured line, so the functionals' agreement on their size shows little, and it's their changes between members that test them. The runs have a frozen core, and on our test molecules r²SCAN's 2p shifts of Al, Si, P and S were on average 6 to 7% larger than all-electron PySCF's, by up to 0.6 eV, and some metals' were off by as large a share or more. A small shift whose initial- and final-state parts nearly cancel can be off by a larger one. A member with unlike atoms of an element gives the sort that its note names. Unless the quantity names an element, that atom can be of another element from one member to the next, as the one that binds comes first. Outside metals each face has its own zero, its vacuum level, so a change of binding energy between faces includes that of their potentials, and spectra wouldn't show it as it stands. Members can differ in their site and coverage, and their own records have the known errors."], "members": [{"member": "NH3", "note": "1s of N in NH3, bonded to 3 H, and to Hf of the surface; counted from free NH3's N bonded to 3 H; its sort is unchecked against measurements", "r²SCAN": 0.87, "HSE06": 0.94, "PBEsol": 0.78}, {"member": "PH3", "note": "2p3/2 of P in PH3, bonded to 3 H, and to Hf of the surface; counted from free PH3's P bonded to 3 H; its sort is unchecked against measurements", "r²SCAN": 0.24, "HSE06": 0.3, "PBEsol": 0.16}, {"member": "AsH3", "note": "3d5/2 of As in AsH3, bonded to 3 H, and to Hf of the surface; counted from free AsH3's As bonded to 3 H; its sort is unchecked against measurements", "r²SCAN": 0.1, "HSE06": 0.16, "PBEsol": 0.04}], "agreement": {"margin": 0.1, "all methods": {"on_each_member's_sign": {"agree": 2, "disagree": 0, "too_close_to_tell": 1}, "on_each_pair's_order": {"agree": 3, "disagree": 0}}, "HSE06 against r²SCAN": {"on_each_member's_sign": {"agree": 2, "disagree": 0, "too_close_to_tell": 1}, "on_each_pair's_order": {"agree": 3, "disagree": 0}, "mean_difference": 0.0633, "mean_absolute_difference_as_percent_of_the_mean_size": 15.7, "mean_absolute_difference_in_changes_between_members_as_percent_of_their_mean_size": 1.3}, "PBEsol against r²SCAN": {"on_each_member's_sign": {"agree": 2, "disagree": 0, "too_close_to_tell": 1}, "on_each_pair's_order": {"agree": 3, "disagree": 0}, "mean_difference": -0.0767, "mean_absolute_difference_as_percent_of_the_mean_size": 19.0, "mean_absolute_difference_in_changes_between_members_as_percent_of_their_mean_size": 3.9}}}, {"quantity": "shift from the substrate's own line, of a surface atom that the species has changed, in eV", "methods_and_checks": ["Plane-wave PAW DFT in VASP 6.6.1, as the difference of total energies with and without a core hole, corrected on a surface for the hole's periodic images. Each functional takes the same structure, which r²SCAN+rVV10 in our DFT code relaxed, mostly from a learned potential's proposal. Each element's binding energies are tied to one measured line, so the functionals' agreement on their size shows little, and it's their changes between members that test them. The runs have a frozen core, and on our test molecules r²SCAN's 2p shifts of Al, Si, P and S were on average 6 to 7% larger than all-electron PySCF's, by up to 0.6 eV, and some metals' were off by as large a share or more. A small shift whose initial- and final-state parts nearly cancel can be off by a larger one. A member with unlike atoms of an element gives the sort that its note names. Unless the quantity names an element, that atom can be of another element from one member to the next, as the one that binds comes first. Outside metals each face has its own zero, its vacuum level, so a change of binding energy between faces includes that of their potentials, and spectra wouldn't show it as it stands. Members can differ in their site and coverage, and their own records have the known errors."], "members": [{"member": "NH3", "note": "4f7/2 of surface Hf bonded to 3 O and 3 F, and to N of the species; its sort is unchecked against measurements", "r²SCAN": 0.62, "HSE06": 0.64, "PBEsol": 0.58}, {"member": "PH3", "note": "4f7/2 of surface Hf bonded to 3 O and 3 F, and to P of the species; its sort is unchecked against measurements", "r²SCAN": 0.59, "HSE06": 0.61, "PBEsol": 0.56}, {"member": "AsH3", "note": "4f7/2 of surface Hf bonded to 3 O and 3 F, and to As of the species; its sort is unchecked against measurements", "r²SCAN": 0.61, "HSE06": 0.63, "PBEsol": 0.58}], "agreement": {"margin": 0.1, "all methods": {"on_each_member's_sign": {"agree": 3, "disagree": 0}, "on_each_pair's_order": {"agree": 0, "disagree": 0, "too_close_to_tell": 3}}, "HSE06 against r²SCAN": {"on_each_member's_sign": {"agree": 3, "disagree": 0}, "on_each_pair's_order": {"agree": 0, "disagree": 0, "too_close_to_tell": 3}, "mean_difference": 0.02, "mean_absolute_difference_as_percent_of_the_mean_size": 3.3, "mean_absolute_difference_in_changes_between_members_as_percent_of_their_mean_size": null}, "PBEsol against r²SCAN": {"on_each_member's_sign": {"agree": 3, "disagree": 0}, "on_each_pair's_order": {"agree": 0, "disagree": 0, "too_close_to_tell": 3}, "mean_difference": -0.0333, "mean_absolute_difference_as_percent_of_the_mean_size": 5.5, "mean_absolute_difference_in_changes_between_members_as_percent_of_their_mean_size": null}}}]}